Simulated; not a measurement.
{"formula": "Mg17IrAl11", "space_group": "Cm", "property": "relaxed structure and formation energy", "method": {"name": "r²SCAN", "program": "dft", "known_error": "On alloys and other crystals with few anions or none in our tests, it missed measured formation enthalpies by 0.05 eV per atom and volumes by 1.5% on average. Its competing phases and elements may have used any of our builds. Put on one zero, their energies agreed within 0.13 meV per atom in nine of ten, but about one magnetic run in fifty ended in another state."}, "notes": ["A learned potential took the relaxation's first steps, and DFT finished it. No distortion of lower symmetry was looked for, except any that an order of spins or orbitals brings, so the crystal may be unstable against one.", "The values with spin–orbit coupling rest on a further run, with no atom moved. All the others leave it out.", "The hull is built from a list of measured and predicted phases of these elements, in the same method. Most of those were relaxed by a learned potential and then loosely by DFT, which in a few left the potential's cell as it was.", "In our tests the cohesive energies of 22 transition metals missed by 0.4 eV per atom on average, and a compound carries its elements' errors in proportion.", "The states at the Fermi level are averaged over about 0.1 eV.", "A label such as Mg1 counts that element's sites, in the structure's order.", "The formation energy is relative to hcp Mg, fcc Ir and fcc Al.", "Our list of phases has no other structure of this formula, so none was compared."], "structure": {"cell": {"a": 10.406, "b": 14.75, "c": 8.883, "beta": 125.08}, "sites": [["Mg", "2a", 0, 0, 0], ["Mg", "2a", 0.0018, 0, 0.3662], ["Mg", "2a", 0.3216, 0, 0.0711], ["Mg", "2a", 0.355, 0, 0.707], ["Mg", "2a", 0.6197, 0, 0.6462], ["Mg", "4b", 0.0203, 0.3018, 0.6769], ["Mg", "4b", 0.0513, 0.3622, 0.3645], ["Mg", "4b", 0.2054, 0.2005, 0.0474], ["Mg", "4b", 0.3333, 0.3334, 0.3703], ["Mg", "4b", 0.3438, 0.3452, 0.7491], ["Mg", "4b", 0.4453, 0.158, 0.9615], ["Ir", "2a", 0.8289, 0, 0.5479], ["Al", "2a", 0.6473, 0, 0.2033], ["Al", "4b", 0.0008, 0.182, 0.1754], ["Al", "4b", 0.0869, 0.0905, 0.7229], ["Al", "4b", 0.1888, 0.1826, 0.5507], ["Al", "4b", 0.2283, 0.4083, 0.9969], ["Al", "4b", 0.2787, 0.0897, 0.3584]], "relaxed_in": "r²SCAN", "before_relaxation": {"source": "a calculated one from the Alexandria database", "space_group": "Cm", "cell": {"a": 10.437, "b": 14.915, "c": 8.878, "beta": 124.63}, "sites": [["Mg", "2a", 0, 0, 0], ["Mg", "2a", 0.0054, 0, 0.3662], ["Mg", "2a", 0.3259, 0, 0.0764], ["Mg", "2a", 0.3577, 0, 0.7067], ["Mg", "2a", 0.6218, 0, 0.6449], ["Mg", "4b", 0.0231, 0.3026, 0.6779], ["Mg", "4b", 0.0521, 0.3594, 0.3641], ["Mg", "4b", 0.2083, 0.2023, 0.0489], ["Mg", "4b", 0.3387, 0.334, 0.3742], ["Mg", "4b", 0.347, 0.3448, 0.7508], ["Mg", "4b", 0.4475, 0.1574, 0.9625], ["Ir", "2a", 0.8381, 0, 0.5537], ["Al", "2a", 0.6492, 0, 0.2072], ["Al", "4b", 0.0017, 0.1818, 0.1739], ["Al", "4b", 0.0951, 0.0906, 0.7274], ["Al", "4b", 0.1924, 0.1839, 0.5505], ["Al", "4b", 0.2291, 0.4084, 0.9967], ["Al", "4b", 0.2795, 0.0892, 0.3572]]}}, "values": {"formation_energy_eV_per_atom": -0.091, "energy_above_hull_meV_per_atom": 24, "cohesive_energy_eV_per_atom": 2.7, "band_gap_eV": 0.0, "states_at_fermi_level_per_eV_per_atom": 0.32, "unenhanced_sommerfeld_coefficient_mJ_per_K2_per_mol_of_atoms": 0.76, "density_g_per_cm3": 2.69, "volume_Å3_per_atom": 19.24, "magnetic_order": "none", "formation_energy_with_spin_orbit_eV_per_atom": -0.089, "band_gap_with_spin_orbit_eV": 0.0, "states_at_fermi_level_with_spin_orbit_per_eV_per_atom": 0.32, "dimensions_of_bonding": 3, "is_polar": true, "nearest_neighbours_Å": {"Ir–Al": 2.51, "Al–Al": 2.65, "Mg–Ir": 2.77, "Mg–Al": 2.83, "Mg–Mg": 2.94}, "neighbours": {"Mg1": "7 Mg at 2.94 to 3.53 Å, 8 Al at 3.10 to 3.35 Å and 1 Ir at 3.33 Å", "Mg2": "1 Ir at 3.03 Å, 4 Mg (2 at 3.03, 1 at 3.14 and 1 at 3.24 Å) and 11 Al at 3.06 to 3.21 Å", "Mg3, Mg6 and Mg8": "5 Al at 2.86 to 3.17 Å and 8 Mg at 3.02 to 3.53 Å", "Mg4": "7 Mg at 3.00 to 3.48 Å and 8 Al at 3.02 to 3.47 Å", "Mg5": "1 Ir at 2.77 Å, 4 Al (2 at 2.96 and 2 at 3.23 Å) and 8 Mg at 2.98 to 3.35 Å", "Mg7": "4 Al at 2.89 to 3.02 Å, 7 Mg at 2.94 to 3.18 Å and 1 Ir at 3.12 Å", "Mg9": "5 Al at 2.92 to 3.09 Å, 1 Ir at 2.93 Å and 6 Mg at 2.94 to 3.56 Å [3 more Al at 3.54 to 3.63 Å]", "Mg10": "4 Al at 2.83 to 3.19 Å, 1 Ir at 2.85 Å and 8 Mg at 2.94 to 3.31 Å", "Mg11": "5 Al at 2.87 to 3.21 Å and 8 Mg (7 at 3.00 to 3.16 and 1 at 3.56 Å)", "Ir": "3 Al (1 at 2.51 and 2 at 2.57 Å) and 9 Mg at 2.77 to 3.33 Å [distorted icosahedron]", "Al1": "1 Ir at 2.51 Å, 2 Al at 2.77 Å and 8 Mg at 2.88 to 3.09 Å", "Al2, Al4 and Al6": "3 Al at 2.65 to 2.74 Å and 8 Mg at 2.86 to 3.23 Å", "Al3": "1 Ir at 2.57 Å, 2 Al at 2.67 and 2.68 Å and 9 Mg at 2.83 to 3.35 Å [distorted icosahedron]", "Al5": "3 Al (1 at 2.68, 1 at 2.71 and 1 at 2.77 Å) and 9 Mg at 2.86 to 3.47 Å [distorted icosahedron]"}, "lowest_mixture_of_other_formulas": [{"formula": "Mg3Al2", "space_group": "P4_132", "share_of_atoms": 0.69, "formation_energy_eV_per_atom": -0.018, "structure_is_from": "OQMD"}, {"formula": "Mg", "share_of_atoms": 0.172}, {"formula": "IrAl3", "space_group": "P6_3/mmc", "share_of_atoms": 0.138, "formation_energy_eV_per_atom": -0.742, "structure_is_from": "the Materials Project"}], "energy_above_that_mixture_meV_per_atom": 24}, "notes_on_the_results": {"notes": ["No moments survive from a start with parallel spins."]}, "run_times": {"relaxation_and_ground_state": ["The learned potential PET-MAD, first guess at the structure, which DFT may not use (29 atoms): 15 s on 4 vCPUs (AMD EPYC).", "r²SCAN single point, 4 runs (29 atoms): from 13 s (60 k-points, light settings) to 34 s (180 k-points) on 16 vCPUs (AMD EPYC), summing to 93 s.", "r²SCAN relaxation (29 atoms, 72 k-points, 5 steps): 24 s on 16 vCPUs (AMD EPYC).", "r²SCAN single point with band energies (29 atoms, 90 k-points, bands at 174 k-points): 67 s on 16 vCPUs (AMD EPYC).", "r²SCAN single point with density of states (29 atoms, 36 k-points, 288-point k-mesh for the density of states): 25 s on 16 vCPUs (AMD EPYC).", "r²SCAN+SOC single point with density of states (29 atoms, 36 k-points, 288-point k-mesh for the density of states): 1.8 min on 16 vCPUs (AMD EPYC).", "Together these used 86 vCPU-minutes."]}}